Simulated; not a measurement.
{"formula": "Ba2InSbTe5", "space_group": "Cmc2_1", "property": "Bader charges", "method": {"name": "r²SCAN+rVV10, with Bader's analysis of the density", "program": "our DFT code", "known_error": "In our tests on over 100 crystals, our DFT code's and VASP's mean charges of an element differed by 0.01 e in the median, and by about 0.3 e at most, in perchlorates, where our DFT code's match a calculation with all the electrons."}, "notes": ["Sites are numbered by element in the order of the structure's list, and are given only where an element's atoms differ by 0.05 e or more.", "A Bader charge is not an oxidation state: in a salt it's usually smaller, and in an alloy it also counts how the atoms share the space.", "Our own script averages the atoms' charges, and gives any maximum of the density on a bond between two like atoms of a non-metal or metalloid to those atoms.", "The values leave out spin–orbit coupling.", "The remaining notes are on the crystal's structure and ground state.", "Without spin–orbit coupling, a narrow gap in r²SCAN+rVV10 of a compound of Sb, Te, Hg or Tl can be too wide as well as too narrow."], "structure": {"cell": {"a": 4.576, "b": 20.415, "c": 13.982}, "sites": [["Ba", "4a", 0, 0.1132, 0], ["Ba", "4a", 0, 0.1286, 0.3772], ["In", "4a", 0, 0.4356, 0.243], ["Sb", "4a", 0, 0.216, 0.6657], ["Te", "4a", 0, 0.0475, 0.6273], ["Te", "4a", 0, 0.2826, 0.0229], ["Te", "4a", 0, 0.3068, 0.3228], ["Te", "4a", 0, 0.355, 0.6866], ["Te", "4a", 0, 0.4966, 0.9138]], "relaxed_in": "r²SCAN+rVV10", "starting_structure": "a calculated one from the Alexandria database"}, "values": {"mean_charges_e": {"Ba": 1.41, "In": 0.79, "Sb": 0.68, "Te": -0.86}, "charges_of_unlike_sites_e": {"Te1": -0.69, "Te2": -0.82, "Te3": -0.8, "Te4": -0.95, "Te5": -1.01}, "mean_basin_volumes_Å3": {"Ba": 28.7, "In": 23.4, "Sb": 26.0, "Te": 44.0}}, "ground_state": {"method": "r²SCAN+rVV10", "program": "our DFT code", "energy_above_hull_meV_per_atom": 0, "magnetic_order": "none"}, "run_times": {"this_property": ["Our DFT code, r²SCAN+rVV10 single point with Bader charges (18 atoms, 81 k-points): 32 s on 16 vCPUs (AMD EPYC)."]}}